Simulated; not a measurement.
{"formula": "Ba5Ga5As", "space_group": "P-6m2", "property": "relaxed structure and formation energy", "method": {"name": "r²SCAN", "program": "dft", "known_error": "On alloys and other crystals with few anions or none in our tests, it missed measured formation enthalpies by 0.05 eV per atom and volumes by 1.5% on average. Its competing phases and elements may have used any of our builds. Put on one zero, their energies agreed within 0.13 meV per atom in nine of ten, but about one magnetic run in fifty ended in another state."}, "notes": ["A learned potential took the relaxation's first steps, and DFT finished it. No distortion of lower symmetry was looked for, except any that an order of spins or orbitals brings, so the crystal may be unstable against one.", "The hull is built from a list of measured and predicted phases of these elements, in the same method. Most of those were relaxed by a learned potential and then loosely by DFT, which in a few left the potential's cell as it was.", "The states at the Fermi level are averaged over about 0.1 eV.", "A label such as Ba1 counts that element's sites, in the structure's order.", "Our list of phases has no other structure of this formula, so none was compared."], "structure": {"cell": {"a": 5.915, "c": 10.775}, "sites": [["Ba", "1a", 0, 0, 0], ["Ba", "2h", "1/3", "2/3", 0.3202], ["Ba", "2i", "2/3", "1/3", 0.2144], ["Ga", "2g", 0, 0, 0.3223], ["Ga", "3k", 0.8197, 0.1803, 0.5], ["As", "1c", "1/3", "2/3", 0]], "relaxed_in": "r²SCAN", "before_relaxation": {"source": "a calculated one, made by putting other elements into a structure from the Materials Project or the Crystallography Open Database and relaxing it with the learned potential PET-OMat", "space_group": "P-6m2", "cell": {"a": 5.989, "c": 10.823}, "sites": [["Ba", "1a", 0, 0, 0], ["Ba", "2h", "1/3", "2/3", 0.3227], ["Ba", "2i", "2/3", "1/3", 0.208], ["Ga", "2g", 0, 0, 0.3175], ["Ga", "3k", 0.8215, 0.1785, 0.5], ["As", "1c", "1/3", "2/3", 0]]}}, "values": {"formation_energy_eV_per_atom": -0.679, "energy_above_hull_meV_per_atom": 42, "cohesive_energy_eV_per_atom": 3.16, "band_gap_eV": 0.0, "states_at_fermi_level_per_eV_per_atom": 0.24, "unenhanced_sommerfeld_coefficient_mJ_per_K2_per_mol_of_atoms": 0.57, "density_g_per_cm3": 5.65, "volume_Å3_per_atom": 29.68, "magnetic_order": "none", "dimensions_of_bonding": 3, "is_polar": false, "nearest_neighbours_Å": {"Ga–Ga": 2.66, "Ba–As": 3.42, "Ba–Ga": 3.42}, "neighbours": {"Ba1": "3 As at 3.42 Å, 2 Ga at 3.47 Å and 6 Ba at 4.12 Å", "Ba2": "9 Ga (3 at 3.42 and 6 at 3.54 Å), 1 As at 3.45 Å and 4 Ba (3 at 3.60 and 1 at 3.87 Å)", "Ba3": "6 Ga (3 at 3.45 and 3 at 3.61 Å), 6 Ba (3 at 3.60 and 3 at 4.12 Å) and 3 As at 4.12 Å", "Ga1": "3 Ga at 2.66 Å and 7 Ba (3 at 3.42, 1 at 3.47 and 3 at 3.61 Å)", "Ga2": "6 Ga (2 at 2.66, 2 at 2.72 and 2 at 3.20 Å) and 6 Ba (2 at 3.45 and 4 at 3.54 Å) [distorted icosahedron]", "As": "11 Ba (3 at 3.42, 2 at 3.45 and 6 at 4.12 Å)"}, "lowest_mixture_of_other_formulas": [{"formula": "Ba5Ga6", "space_group": "P6_3/mcm", "share_of_atoms": 0.481, "formation_energy_eV_per_atom": -0.515, "structure_is_from": "the Materials Project"}, {"formula": "BaGa2", "space_group": "P6/mmm", "share_of_atoms": 0.288, "formation_energy_eV_per_atom": -0.577, "structure_is_from": "the Materials Project"}, {"formula": "Ba20As13", "space_group": "Fdd2", "share_of_atoms": 0.231, "formation_energy_eV_per_atom": -1.331, "structure_is_from": "the Materials Project"}], "energy_above_that_mixture_meV_per_atom": 42}, "notes_on_the_results": {"notes": ["Through its 3 As, Ba1 shares edges with 6 Ba, and corners with 18 Ba (Ba–As–Ba 90 to 146°). Through its 1 As, Ba2 shares corners with 10 Ba (Ba–As–Ba 56 to 180°). Through its 3 As, Ba3 shares a face with 1 Ba, edges with 3 Ba, and corners with 21 Ba (Ba–As–Ba 56 to 146°). That count leaves out Ga.", "The formation energy is relative to bcc Ba, α-Ga and black As (not its usual form).", "No moments survive from a start with parallel spins.", "It has no gap, as the valence and conduction bands overlap, by at least 0.26 eV."]}, "run_times": {"relaxation_and_ground_state": ["The learned potential PET-MAD, first guess at the structure, which DFT may not use (11 atoms): 12 s on 4 vCPUs (AMD EPYC).", "r²SCAN single point, 4 runs (11 atoms): from 15 s (144 k-points, light settings) to 31 s (405 k-points) on 4 vCPUs (AMD EPYC), summing to 88 s.", "r²SCAN relaxation (11 atoms, 196 k-points, 6 steps): 13 s on 16 vCPUs (AMD EPYC).", "r²SCAN single point with band energies, 2 runs (11 atoms, 196 k-points): 19 s (bands at 84 k-points) and 22 s (bands at 219 k-points) on 16 vCPUs (AMD EPYC).", "r²SCAN single point with band energies (11 atoms, 196 k-points, bands at 31 k-points): 32 s on 4 vCPUs (AMD EPYC).", "Together these used 23 vCPU-minutes."]}}